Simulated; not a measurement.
{"formula": "Tl2CdGeTe4", "space_group": "I-42m", "property": "lattice thermal conductivity", "of": {"temperature_K": 300}, "method": {"name": "the phonons' Boltzmann equation with three-phonon, four-phonon and isotope scattering, and wave-like tunnelling between branches, on forces from r²SCAN+rVV10", "program": "The DFT code, phono3py 4.13 and FourPhonon 1.3, with our own scripts for the force constants", "known_error": "In our test of r²SCAN near 300 K on 7 crystals with such strongly damped phonons, it was typically a factor of 1.4 from the measured value, and mostly too low."}, "notes": ["The conductivity is a mean over directions, for the perfect lattice as it is at 0 K, whether or not that survives to this temperature.", "The force constants were fitted to the forces in 140 randomly displaced supercells, with Born charges found by perturbation theory with r²SCAN.", "The strongest bonds set the cubic forces' share, which says little of a loosely held atom.", "The carriers' medians are weighted by the heat that each mode carries, and that of the free path needn't be the product of the other two. These medians follow whichever modes still carry the heat, so more scattering can raise them.", "The carriers' speed along a direction is only its part that way, and the figures that name no direction are of the mean.", "Branches are counted from the lowest at each wavevector.", "The phonons' mesh has 1,458 wavevectors, and a listed mode's share of the heat is that of all its equivalent wavevectors together. The modes nearest Γ also stand for the longer waves that the mesh misses, so their shares, and those of the lowest frequencies, depend on the mesh. The four-phonon rates are sampled at random, so the lifetime and share of a mode that is scattered mostly that way can be far off.", "Tunnelling between branches is in the conductivity, and is left out of the shares of the heat and of the medians.", "Wavevectors q are in the reciprocal axes of the conventional cell.", "The vibrations are calculated without spin–orbit coupling, which can shift them with such heavy atoms."], "caution": "Some of these results are doubtful; see the notes after them.", "values": {"conductivity_W_per_m_K": 0.36, "conductivity_by_axis_W_per_m_K": {"a": 0.25, "b": 0.25, "c": 0.59}, "isotopically_pure_conductivity_W_per_m_K": 0.37, "conductivity_in_100_nm_grains_W_per_m_K": 0.33, "conductivity_by_axis_within_one_100_nm_grain_W_per_m_K": {"a": 0.22, "b": 0.22, "c": 0.54}, "frequency_below_which_heat_is_carried_in_100_nm_grains_cm-1": {"50%": 34, "90%": 85}, "percent_of_heat_by_the_lowest_three_branches_in_100_nm_grains": 44, "lattice_thermal_diffusivity_mm2_per_s": 0.28, "isochoric_heat_capacity_MJ_per_m3_K": 1.28, "heat_carriers": {"median_free_path_nm": 2.8, "median_speed_km_per_s": 1.1, "median_lifetime_ps": 2.8, "percent_of_heat_capacity_that_carries_half_the_heat": 2.3}, "heat_carriers_along_the_best_direction": {"median_speed_km_per_s": 0.99, "median_lifetime_ps": 2.1, "percent_of_heat_capacity_that_carries_half_the_heat": 2.3}, "heat_carriers_along_the_worst_direction": {"median_speed_km_per_s": 0.75, "median_lifetime_ps": 6.8, "percent_of_heat_capacity_that_carries_half_the_heat": 0.4}, "frequency_below_which_heat_is_carried_cm-1": {"50%": 29, "90%": 83}, "percent_of_heat_by_frequency_cm-1": {"0 to 20": 43, "20 to 40": 19, "40 to 60": 13, "60 to 80": 13, "80 to 100": 5, "100 to 120": 3, "over 120": 3}, "percent_of_heat_by_branch": {"1": 15, "2": 19, "3": 16, "4": 2, "5": 6, "6": 4, "7 to 24": 37}, "modes_that_carry_the_most_heat": [{"branch": 3, "at": "q = (1/9, 0, 1/9)", "equivalent_wavevectors": 8, "frequency_cm-1": 17, "speed_km_per_s": 2.4, "lifetime_ps": 14, "percent_of_heat": 4.1}, {"branch": 3, "at": "q = (0, 0, 1/9)", "equivalent_wavevectors": 2, "frequency_cm-1": 15, "speed_km_per_s": 2.8, "lifetime_ps": 25, "percent_of_heat": 3.2}, {"branch": 3, "at": "q = (1/9, 0, 0)", "equivalent_wavevectors": 4, "frequency_cm-1": 10, "speed_km_per_s": 2.3, "lifetime_ps": 20, "percent_of_heat": 2.8}, {"branch": 2, "at": "q = (1/9, 0, 1/9)", "equivalent_wavevectors": 8, "frequency_cm-1": 10, "speed_km_per_s": 1.3, "lifetime_ps": 26, "percent_of_heat": 2.4}, {"branch": 2, "at": "q = (1/9, 0, 0)", "equivalent_wavevectors": 4, "frequency_cm-1": 6, "speed_km_per_s": 1.3, "lifetime_ps": 52, "percent_of_heat": 2.3}, {"branch": 1, "at": "q = (1/9, 0, 0)", "equivalent_wavevectors": 4, "frequency_cm-1": 5, "speed_km_per_s": 1.2, "lifetime_ps": 55, "percent_of_heat": 2.3}, {"branch": 1, "at": "q = (1/9, 0, 1/9)", "equivalent_wavevectors": 8, "frequency_cm-1": 9, "speed_km_per_s": 1.3, "lifetime_ps": 24, "percent_of_heat": 2.0}, {"branch": 2, "at": "q = (1/9, 1/9, 1/9)", "equivalent_wavevectors": 8, "frequency_cm-1": 12, "speed_km_per_s": 1.4, "lifetime_ps": 21, "percent_of_heat": 1.8}], "heat_capacity_weighted_anharmonic_linewidth_percent_of_frequency": 6.4, "that_linewidth_without_four_phonon_scattering_percent": 4.3, "cubic_forces_at_classical_thermal_displacements_percent_of_harmonic": 22, "four_phonon_percent_of_heat_carrying_phonons_scattering": 28, "tunnelling_percent_of_conductivity": 21}, "structure": {"cell": {"a": 8.443, "c": 7.102}, "sites": [["Tl", "4c", 0, 0.5, 0], ["Cd", "2a", 0, 0, 0], ["Ge", "2b", 0, 0, 0.5], ["Te", "8i", 0.174, 0.174, 0.2753]], "relaxed_in": "r²SCAN+rVV10", "starting_structure": "a measured one from the Crystallography Open Database"}, "ground_state": {"method": "r²SCAN+rVV10", "program": "dft", "energy_above_hull_meV_per_atom": 0, "magnetic_order": "none"}, "notes_on_the_results": {"notes": ["The conductivity would be 38% higher without four-phonon scattering, and unchanged in the relaxation-time approximation.", "Our own correction for the longest sound waves, which phono3py's mesh samples poorly, gives 8% of the conductivity.", "The grains' walls are taken to scatter every phonon. The conductivity in grains includes 0.08 W/(m K) of tunnelling, which was calculated again with the walls' scattering added to the modes' widths. The values by axis within one grain include tunnelling.", "Tunnelling isn't calculated again for the mean values without four-phonon scattering and with one isotope of each element, but is held at 0.08 W/(m K).", "By the fitted force constants, the lowest optical mode at Γ is 26 cm⁻¹, moving the atoms mostly perpendicular to c, with 82% of its kinetic energy on Tl; and the lowest mode of the waves that double the cell, at the zone-boundary point q = (0, 0, 1), is 18 cm⁻¹, moving the atoms mostly along c, with 97% of its kinetic energy on Tl. Under 40 cm⁻¹ the fit can be off by tens of cm⁻¹, and can hide a weak instability. A mode can be low because its atoms are heavy, so these shares needn't show which atom is held most loosely.", "At 300 K its phonons are strongly damped. Heat then also shifts their frequencies, which is left out, and can change the value by a third or more.", "A separate calculation of its harmonic spectrum, by frozen waves, found no imaginary mode at its own wavevectors.", "The remaining notes are on the crystal's structure and ground state.", "In r²SCAN+rVV10, a gap as narrow as this crystal's is often half the real one, or less."]}, "run_times": {"this_property": ["Drawing of randomly displaced supercells: 1 s on 4 vCPUs (AMD EPYC).", "r²SCAN+rVV10 single point, 132 runs: from 14 s (24 atoms, 9 k-points) to 2.8 min (40 atoms, 6 k-points) on 4 vCPUs, summing to 83 min.", "r²SCAN+rVV10 single point, 12 runs: from 7 s (24 atoms, 12 k-points) to 18 s (40 atoms, 9 k-points) on 16 vCPUs, summing to 2.4 min.", "r²SCAN DFPT permittivity and Born charges with their ground state (8 atoms, 192 k-points, further k-points of its own for the field's response): 3.6 min on 4 vCPUs (Intel Xeon 6975P-C).", "phono3py and FourPhonon, phonon Boltzmann transport with three-phonon scattering and randomly sampled four-phonon processes, after a fit of force constants to given forces (8 atoms, 1,458 three-phonon q-points): 4.0 min on 16 vCPUs (AMD EPYC).", "Together these used 7.4 vCPU-hours."]}}